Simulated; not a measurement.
{"title": "On fluorinated bixbyite Y₂O₃(111), with 3.1 F per nm², one Y atom takes 1 HCOO in exchange for the surface's halide", "sort": "ligand exchange", "process": "A model of a step in thermal atomic layer etching. Materials and reagents are varied systematically, so this pair needn't be a known or workable etch.", "surface": "fluorinated bixbyite Y₂O₃(111), with 3.1 F per nm². The reacting atom is one of the top Y atoms, chosen for its bonds to F. It starts with 3 O and 3 F as neighbours, of which no F is terminal.", "notation": "Each energy is that of its equation's right side less the left, so it's negative where energy is released. What isn't in square brackets is a gas.", "series": [{"series": "On fluorides and fluorinated surfaces, a metal atom takes 1 HCOO in exchange for the surface's halide", "what_changes": "the surface", "here": "fluorinated bixbyite Y₂O₃(111), with 3.1 F per nm²"}, {"series": "On fluorinated bixbyite Y₂O₃(111), with 3.1 F per nm², one Y atom takes 1 of an anionic ligand in exchange for the surface's halide", "what_changes": "the ligand", "here": "HCOO"}, {"series": "On fluorinated bixbyite Y₂O₃(111), with 3.1 F per nm², one Y atom takes one HCOO after another", "what_changes": "their number", "here": 1}], "method": {"slab": "The slab was cut from the bulk crystal, with 3 trilayers, of which the lowest is held. Some of the top layer's O were each exchanged for two F, at places that were sought with the learned potential PET-MAD and ranked in r²SCAN+rVV10. Its back has the same ending, which is held too. For this record DFT relaxed all but the 43 held atoms of the slab's 126 (Y₄₈O₆₆F₁₂), in a periodic cell of 14.97 by 14.97 Å at 120° (1.94 nm²) that is 27.5 Å high.", "dft": "Plane-wave PAW DFT in our DFT code, with a cutoff of 570 eV (around which the plane waves fade out), the Γ point alone, Gaussian smearing of 0.02 eV and a dipole correction. Each gas is one molecule in a box, at the same cutoff. Structures were converged on r²SCAN+rVV10's own forces, to 0.03 eV/Å unless a doubt says otherwise, by our optimiser, in which a learned potential only chooses the next point. Each energy is then a single point with a search for lower electronic states, magnetic ones included. The values in HSE06-D3(BJ), rev-vdW-DF2, RPBE and ωB97M-V are such single points on r²SCAN+rVV10's structures, and not those methods' own minima or saddles. RPBE has no dispersion term, so can put a state that dispersion binds, as it does a large adsorbed molecule, far too high.", "search": "Each changed surface was searched with the potential PET-MAD-S 1.6, learned from r²SCAN without spin, with D3(BJ) added, in 144 to 528 relaxations from random starts, short hot dynamics, ligands placed anew and hops of anions. Only forms in which every ligand is whole and bonded to the reacting atom, and no other metal atom has moved by over 1.6 Å, were counted. Those counts include a deeper search, from new starts and with more moves of anions, for the surface without its Y atom and 3 F. The vacancy was also searched without the limit on moves, which found nothing over 0.1 eV below the given form. More starts were then made from these states' forms and their relatives' (with other ligands, or more or fewer, on this slab or a like one), and most were first relaxed and ranked with a second learned potential. Such a start led DFT to the given form of [the surface without its Y atom and 3 F]. This record's counts and times leave out that ranking, and the starts that weren't kept. Molecules' shapes and spins were searched with the learned potential OrbMol-v2. DFT relaxed the lowest one or few of each, and its own lowest is given. A lower form may exist."}, "known_errors": ["This sort missed our check against the temperatures at which chlorosilanes and TiCl₄ begin to etch fluoride powders, which tests only an order. Over 17 cases, the energy of an atom's whole removal from one flat face in r²SCAN+rVV10 put 28 of 38 like pairs (74%) in the measured order, where the mark was 75% and chance gives 50%. Those cases rest on seven slabs, and no other ligand or sort of surface was tested.", "A search with twice the effort and another seed led DFT to a form of one of the changed surfaces over 0.1 eV lower in 11 of 46 repeated cases (by up to 1.33 eV). Those repeats were made without any deeper search. On halides, slabs with 1.5 to 2.1 times the atoms changed 12 cases' energies by 0.076 eV on average (2.1% of their mean size), and by at most 0.22. VASP, on the same structures and where it found the same total moments, changed 26 cases' energies by 0.035 eV on average (1.3% of their mean size), and by at most 0.18. A finer k-mesh changed 24 cases' energies by 0.007 eV on average (0.2% of their mean size), and by at most 0.08.", "With two or more ligands on the atom, one search alone can miss a far lower form. ", "Molecules and crystals passed our check of the changes between like cases, against measured or tabulated enthalpies, which include the vibrations that these energies lack. r²SCAN+rVV10's mean errors, with their shares of the enthalpies' mean size, were 0.17 eV (5%) for 19 sublimations of halides, 0.10 eV (9%) for 13 gaseous dimers and adducts, 0.31 eV (33%) for 9 gas reactions that each exchange two to four F for Cl (half of it from InF₃ alone) and 0.33 eV (35%) for 4 reactions that form gaseous acetylacetonates. In the first two groups its values mostly lie above the enthalpies. On r²SCAN+rVV10's structures the four shares were 4, 8, 50 and 52% in HSE06-D3(BJ); 11, 10, 39 and 46% in rev-vdW-DF2; 43, 42, 41 and 53% in RPBE; 4, 5, 35 and 24% in ωB97M-V.", "Energies are electronic ones, extrapolated to no smearing, with no zero-point, thermal or entropy terms and no spin–orbit coupling. They hold for this slab and coverage, and the slab's size wasn't varied for this case.", "These are differences between minima. No barrier was calculated, nor any decomposition of the ligands, and each gas is the one written molecule, though some would condense or form larger ones."], "values": [{"quantity": "energy to take up the last ligand from its acid", "definition": "[the starting surface] + HCOOH → [the surface with 1 HCOO on its Y atom and 1 F fewer] + HF", "eV": {"r²SCAN+rVV10": 0.18, "HSE06-D3(BJ)": 0.12, "rev-vdW-DF2": 0.23, "RPBE": 0.56, "ωB97M-V": 0.15}, "agreement": "The 4 methods with dispersion agree on the sign, and span 0.11 eV, or 61% of r²SCAN+rVV10's value. RPBE, without dispersion, has the same sign as r²SCAN+rVV10."}, {"quantity": "energy for the atom to leave with its ligands", "definition": "[the surface with 1 HCOO on its Y atom and 1 F fewer] → [the surface without its Y atom and 3 F] + YF₂(HCOO)", "eV": {"r²SCAN+rVV10": 7.98, "HSE06-D3(BJ)": 7.78, "rev-vdW-DF2": 7.09, "RPBE": 5.04, "ωB97M-V": 8.28}, "agreement": "The 4 methods with dispersion agree on the sign, and span 1.19 eV, or 15% of r²SCAN+rVV10's value. RPBE, without dispersion, has the same sign as r²SCAN+rVV10."}, {"quantity": "energy for the atom to leave as its plain halide", "definition": "[the starting surface] → [the surface without its Y atom and 3 F] + YF₃", "eV": {"r²SCAN+rVV10": 8.57, "HSE06-D3(BJ)": 8.31, "rev-vdW-DF2": 7.67, "RPBE": 5.84, "ωB97M-V": 8.84}, "agreement": "The 4 methods with dispersion agree on the sign, and span 1.17 eV, or 14% of r²SCAN+rVV10's value. RPBE, without dispersion, has the same sign as r²SCAN+rVV10."}, {"quantity": "energy of the whole removal from this site", "definition": "[the starting surface] + HCOOH → [the surface without its Y atom and 3 F] + YF₂(HCOO) + HF", "eV": {"r²SCAN+rVV10": 8.16, "HSE06-D3(BJ)": 7.9, "rev-vdW-DF2": 7.32, "RPBE": 5.6, "ωB97M-V": 8.43}, "agreement": "The 4 methods with dispersion agree on the sign, and span 1.11 eV, or 14% of r²SCAN+rVV10's value. RPBE, without dispersion, has the same sign as r²SCAN+rVV10."}], "notes": ["In the search for the surface with 1 HCOO on its Y atom and 1 F fewer, the learned potential met a form 0.31 eV below its own lowest, in which a ligand was no longer bonded to the reacting atom, and which DFT didn't calculate. That form was passed over, so the state may be metastable."], "states": {"about": "All of these are r²SCAN+rVV10's, unless a key names another method. An atom's number is its place in the cell, and a bonded neighbour is any atom within about 1.3 times the sum of the covalent radii. A slab's gap and edges are those of the whole thin slab at its k-points, surface states and underside included, so they aren't the material's own. Where a molecule has no bound empty level, its LUMO is a state of its box. The dipole is the whole cell's, and is positive where its positive end is on top. Numbers differ from state to state. Positions are those of the reacting atom, its ligands and their bonded neighbours, or of the atoms around a vacancy, with the vacuum along +z.", "each": [{"state": "the starting surface", "formula": "Y₄₈O₆₆F₁₂", "bonded_neighbours_Å": {"Y102": "O86 2.19, O85 2.19, O84 2.19, F121 2.33, F123 2.33, F122 2.33"}, "bonds_that_tie_it_to_the_surface_Å": {"Y102": [2.19, 2.19, 2.19, 2.33, 2.33, 2.33]}, "bader_charges_e": {"Y102": 2.26}, "gap_eV": {"r²SCAN+rVV10": 4.25, "HSE06-D3(BJ)": 5.17}, "band_edges_from_the_vacuum_eV": {"r²SCAN+rVV10": {"highest_filled": -6.06, "lowest_empty": -1.8}, "HSE06-D3(BJ)": {"highest_filled": -6.75, "lowest_empty": -1.59}}, "dipole_e_Å": 0.07, "positions_Å": "O84 9.13 14.06 12.33; O85 7.61 10.98 12.33; O86 5.71 13.84 12.33; Y102 7.48 12.96 13.26; F121 7.43 14.99 14.40; F122 9.27 11.99 14.40; F123 5.75 11.90 14.40"}, {"state": "the surface with 1 HCOO on its Y atom and 1 F fewer", "formula": "Y₄₈CHO₆₈F₁₁", "other_starts_relaxed_by_dft_lie_higher_by_eV": [0.12], "bonded_neighbours_Å": {"Y102": "O84 2.16, O86 2.18, O85 2.18, O126 2.41, F122 2.33, F121 2.34"}, "bonds_that_tie_it_to_the_surface_Å": {"Y102": [2.16, 2.18, 2.18, 2.33, 2.34]}, "ligands'_bonds_to_metal_atoms_Å": ["HCOO: O126–Y99 2.48, O126–Y102 2.41, O126–Y109 2.85, O128–Y109 2.43"], "rise_from_its_starting_place_Å": -0.04, "bader_charges_e": {"Y102": 2.24, "O126": -1.36, "O128": -1.25, "sum over the ligands": -0.83}, "gap_eV": {"r²SCAN+rVV10": 4.19, "HSE06-D3(BJ)": 5.17}, "band_edges_from_the_vacuum_eV": {"r²SCAN+rVV10": {"highest_filled": -6.0, "lowest_empty": -1.81}, "HSE06-D3(BJ)": {"highest_filled": -6.69, "lowest_empty": -1.52}}, "dipole_e_Å": 0.11, "positions_Å": "O84 9.14 14.07 12.31; O85 7.61 10.97 12.32; O86 5.70 13.81 12.36; Y99 5.64 9.81 13.17; Y102 7.52 12.96 13.22; Y109 3.79 13.14 13.58; F121 7.44 14.98 14.40; F122 9.29 12.00 14.39; O126 6.03 11.75 14.67; C127 5.45 12.03 15.80; O128 4.42 12.69 15.88; H129 5.94 11.64 16.70"}, {"state": "HCOOH", "formula": "CH₂O₂", "bonded_neighbours_Å": {"H1": "O2 0.97"}, "bader_charges_e": {"H1": 0.59, "O4": -1.21}}, {"state": "HF", "formula": "HF", "bonded_neighbours_Å": {"H1": "F2 0.92"}, "bader_charges_e": {"H1": 0.72, "F2": -0.72}}, {"state": "the surface without its Y atom and 3 F", "formula": "Y₄₇O₆₆F₉", "other_starts_relaxed_by_dft_lie_higher_by_eV": [0.17, 0.38, 0.61], "bonded_neighbours_Å": {"O85": "Y109 2.07, Y61 2.15, Y99 2.30", "O84": "Y110 2.07, Y59 2.15, Y100 2.30", "O86": "Y108 2.07, Y60 2.15, Y101 2.31", "F121": "Y109 2.23, Y100 2.24", "F122": "Y108 2.23, Y99 2.24", "F120": "Y110 2.23, Y101 2.24", "Y110": "O84 2.07, O117 2.23, O88 2.24, O92 2.28, F120 2.23", "Y108": "O86 2.07, O119 2.23, O89 2.23, O90 2.28, F122 2.23"}, "gap_eV": {"r²SCAN+rVV10": 3.64, "HSE06-D3(BJ)": 4.48}, "dipole_e_Å": 0.29, "positions_Å": "O84 9.35 14.15 12.23; O85 7.58 10.74 12.23; O86 5.52 13.98 12.23; Y108 4.05 13.18 13.46; Y110 9.39 15.81 13.46; F120 7.50 15.48 14.60; F121 9.66 11.68 14.60; F122 5.29 11.71 14.60"}, {"state": "YF₂(HCOO)", "formula": "YCHO₂F₂", "bonded_neighbours_Å": {"Y1": "F3 1.99, F2 1.99, O4 2.28, O6 2.28, C5 2.61"}, "bader_charges_e": {"Y1": 2.3, "F2": -0.77, "F3": -0.77, "O4": -1.26, "O6": -1.26}, "homo_lumo_gap_eV": {"r²SCAN+rVV10": 6.46, "HSE06-D3(BJ)": 7.48}, "positions_Å": "Y1 8.80 9.26 8.24; F2 9.46 10.53 9.63; F3 9.42 9.57 6.38; O4 8.45 7.10 8.88; C5 7.20 7.29 8.84; O6 6.70 8.41 8.52; H7 6.52 6.46 9.10"}, {"state": "YF₃", "formula": "YF₃", "bonded_neighbours_Å": {"Y1": "F2 1.99, F4 1.99, F3 1.99"}, "bader_charges_e": {"Y1": 2.32, "F4": -0.77}}]}, "run_times": ["r²SCAN+rVV10 relaxation in our DFT code, with the learned potential PET-MAD choosing the steps, 9 runs (122 to 129 atoms): 54 to 110 s each on 16 vCPUs (AMD EPYC, AMD EPYC 9755, Intel Xeon).", "r²SCAN+rVV10 single point in our DFT code, with a search for lower electronic states, 9 runs (122 to 129 atoms): 121 to 353 s each on 16 vCPUs (AMD EPYC, AMD EPYC 9755, Intel Xeon, Intel Xeon 6975P-C).", "search for low forms with the learned potential PET-MAD and D3(BJ), 5 runs (122 to 129 atoms): 1,130 to 2,881 s each on 16 vCPUs (AMD EPYC, Intel Xeon).", "search for low forms with the learned potential PET-MAD and D3(BJ) (126 atoms): 2,419 s on 32 vCPUs (AMD EPYC).", "rev-vdW-DF2 single point in our DFT code, with a search for lower electronic states, 3 runs (122 to 129 atoms): 57 to 161 s each on 16 vCPUs (AMD EPYC, AMD EPYC 9755).", "RPBE single point in our DFT code, with a search for lower electronic states, 3 runs (122 to 129 atoms): 89 to 132 s each on 16 vCPUs (AMD EPYC 9755, Intel Xeon).", "HSE06-D3(BJ) single point in our DFT code, with a search for lower electronic states (126 atoms): 28 s on one H200.", "ωB97M-V single point in our DFT code, with a search for lower electronic states (126 atoms): 46 s on one H200.", "HSE06-D3(BJ) single point in our DFT code, with a search for lower electronic states, 2 runs (122 to 129 atoms): 22 to 26 s each on one H100.", "ωB97M-V single point in our DFT code, with a search for lower electronic states, 2 runs (122 to 129 atoms): 58 s each on one H100.", "search for a molecule's low forms with the learned potential OrbMol-v2, 4 runs (2 to 7 atoms): 11 to 20 s each on 8 vCPUs (AMD EPYC, Intel Xeon).", "r²SCAN+rVV10 relaxation of a molecule in our DFT code, with the learned potential OrbMol-v2 choosing the steps, 4 runs (2 to 7 atoms): 12 to 146 s each on 16 vCPUs (AMD EPYC, Intel Xeon).", "r²SCAN+rVV10 single point of a molecule in our DFT code, with a search for lower electronic states, 4 runs (2 to 7 atoms): 32 to 199 s each on 8 vCPUs (AMD EPYC, Intel Xeon).", "rev-vdW-DF2 single point of a molecule in our DFT code, with a search for lower electronic states, 4 runs (2 to 7 atoms): 18 to 99 s each on 8 vCPUs (AMD EPYC, Intel Xeon).", "RPBE single point of a molecule in our DFT code, with a search for lower electronic states, 4 runs (2 to 7 atoms): 9 to 30 s each on 8 vCPUs (AMD EPYC).", "HSE06-D3(BJ) single point of a molecule in our DFT code, with a search for lower electronic states, 3 runs (2 to 5 atoms): 19 to 28 s each on 8 vCPUs (AMD EPYC).", "ωB97M-V single point of a molecule in our DFT code, with a search for lower electronic states, 3 runs (2 to 5 atoms): 66 to 103 s each on 8 vCPUs (AMD EPYC).", "HSE06-D3(BJ) single point of a molecule in our DFT code, with a search for lower electronic states (7 atoms): 13 s on one H100.", "ωB97M-V single point of a molecule in our DFT code, with a search for lower electronic states (7 atoms): 16 s on one H100."]}